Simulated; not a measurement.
{"material": "Fm-3m ScSe(100) on Fm-3m LaS(100)", "family": "joints between two conductors", "design": {"substrate": "LaS", "film": "ScSe", "fit": 1}, "method": "One abrupt interface between two stoichiometric slabs in vacuum, at 0 K, with the film strained to the substrate. Indices are on the axes of each space group's standard setting. Each crystal was relaxed beforehand in r²SCAN+rVV10 in VASP. The learned potential PET-MAD ranked its faces and endings, and with D3 chose the arrangement, and but for magnetic metals and some other magnets set the film's thinning and inner displacements and each slab's far face, which DFT holds as they are. r²SCAN+rVV10 in our DFT code (PAW, 480 eV, dipole correction) relaxed up to 6 Å on each side of the interface, and the same atoms of each slab alone, for up to three pairs of endings. The values are those of the pair with the highest work of separation less the cost of its two cuts, which is the potential's less what the bare slabs gain in DFT.", "check_against_measurements": {"summary": "The works were compared with published values for 30 pairs. The 6 pairs of solid elements, whose values rest on estimated surface energies, were 0.27 J/m² off (root mean square), but the 24 of a metal on a carbide, nitride or boride, mostly measured as liquid drops and then raised by 28% (the median by which the solid metals' calculated surface energies exceed their liquids' measured surface tensions), were 1.3 J/m² too high on average, and their differences hardly beat predicting none (1.15 against 1.26 J/m²). The work functions of 41 faces, nearly all of elements, were 0.31 eV off, and 0.11 eV too low on average. Works between other compounds, and the distance, are unchecked. About a fifth of the library was added after this comparison: most of its magnets, ordered alloys and semimetals, every crystal of over 24 atoms, and those with Pr, Nd or a noble gas.", "properties": {"work of separation": {"bar": "missed, with an error in a change of 1.18 J/m², against a bar of 0.45 and 1.44 for predicting no change", "least_change_taken_as_resolved": "1.45 J/m²"}, "contact potential": {"bar": "missed, with an error in a change of 0.41 eV, against a bar of 0.30 and 0.82 for predicting no change", "least_change_taken_as_resolved": "0.45 eV"}}}, "warnings": ["Nothing tests how far the two crystals would react in time, or whether this interface could be grown. Other faces, endings or oxygen contents can give very different values."], "substrate": {"formula": "LaS", "space_group": "Fm-3m", "lattice_lengths_A": [5.866, 5.866, 5.866], "face": "(100)", "cells_in_the_ending": 1, "outer_planes_before_relaxing": "LaS, LaS at 2.9 Å", "on_the_relaxed_bare_face": "each element's outermost atom lies at a depth of 0.0 Å for S and 0.2 Å for La", "bare_work_function_eV": 2.01}, "film": {"formula": "ScSe", "space_group": "Fm-3m", "lattice_lengths_A": [5.454, 5.454, 5.454], "face": "(100)", "cells_in_the_ending": 1, "outer_planes_before_relaxing": "ScSe, ScSe at 2.7 Å", "on_the_relaxed_bare_face": "each element's outermost atom lies at a depth of 0.0 Å for Se and 0.4 Å for Sc", "note": "The lattice lengths are the unstrained crystal's, and the bare levels the strained film's.", "bare_work_function_eV": 2.99}, "fit": "9 cells of ScSe(100) on 8 of LaS(100), with [01-1] along [001], in 137.6 Å² and 154 atoms; the film is strained by +1.4% and +1.4% in the plane and −0.2% along its normal", "values": {"work_of_separation_J_per_m2": 0.73, "shortest_distance_across_A": 3.02, "contact_potential_eV": 0.98}, "standard_errors": {}, "definitions": {"work_of_separation_J_per_m2": "The energy to part the interface into two relaxed slabs, with the film still strained.", "shortest_distance_across_A": "The shortest distance between an atom of the substrate and one of the film.", "contact_potential_eV": "The film's work function less the substrate's, on the bare faces that join."}, "search": ["the learned potential PET-MAD, with D3's dispersion, relaxed 32 placings, and has a work of separation of 0.68 J/m² for this one", "LaS ends, before relaxing and in one cell of its face, in LaS, LaS at 2.9 Å", "ScSe ends, before relaxing and in one cell of its face, in ScSe, ScSe at 2.7 Å"], "other_endings": [], "bonding": "shortest distance across 3.02 Å (Se–La, the film's atom first); contacts within 1.17 times their covalent radii and 0.7 Å of both atoms' shortest: Se–La 6.5 per nm² at 3.02–3.54 Å, Sc–S 1.5 per nm² at 3.18–3.20 Å, Sc–La 6.5 per nm² at 3.55–3.76 Å", "structure": {"cell_A": [[8.295, 8.295, 0.0], [-8.295, 8.295, 0.0], [0.0, 0.0, 36.0]], "symbols": "La S La S La S La S La S La S La S La S La S La S La S La S La S La S La S La S La S La S La S La S La S La S La S La S La S La S La S La S La S La S La S La S Sc Se Sc Se Sc Se Sc Se Sc Se Sc Se Sc Se Sc Se Sc Se Sc Se Sc Se Sc Se Sc Se Sc Se Sc Se Sc Se Sc Se Sc Se Sc Se Sc Se Sc Se Sc Se Sc Se Sc Se Sc Se Sc Se Sc Se Sc Se Sc Se Sc Se Sc Se Sc Se Sc Se Sc Se Sc Se Sc Se Sc Se Sc Se Sc Se Sc Se Sc Se Sc Se Sc Se Sc Se Sc Se", "substrate_atoms": 64, "positions_from_the_learned_potential_A": [[-2.08, 6.23, 6.75], [-4.15, 4.15, 6.5], [-4.15, 4.15, 9.55], [-2.08, 6.23, 9.56], [-2.07, 6.22, 12.42], [-4.15, 4.15, 12.52], [4.15, 12.41, 15.46], [-2.08, 6.23, 15.25], [-2.08, 10.38, 6.75], [-4.15, 8.3, 6.5], [-4.15, 8.3, 9.55], [-2.08, 10.37, 9.56], [-2.07, 10.37, 12.42], [-4.14, 8.29, 12.51], [-4.14, 8.29, 15.47], [-2.08, 10.36, 15.26], [2.07, 2.08, 6.75], [-0.0, 0.01, 6.5], [-0.0, 0.0, 9.55], [2.07, 2.08, 9.56], [-6.22, 10.37, 12.41], [0.0, 0.0, 12.52], [8.27, 8.3, 15.46], [-6.21, 10.35, 15.24], [2.07, 6.23, 6.75], [-0.0, 4.15, 6.5], [-0.0, 4.15, 9.55], [2.07, 6.23, 9.56], [2.08, 6.22, 12.49], [0.0, 4.15, 12.56], [0.01, 4.15, 15.56], [2.06, 6.19, 15.53], [2.07, 10.38, 6.75], [-0.0, 8.3, 6.5], [-0.0, 8.3, 9.55], [2.07, 10.37, 9.56], [2.08, 10.37, 12.5], [0.01, 8.3, 12.52], [0.04, 8.29, 15.46], [2.06, 10.4, 15.53], [-6.22, 6.23, 6.75], [-0.0, 12.45, 6.5], [-0.0, 12.45, 9.55], [-6.22, 6.23, 9.56], [-6.22, 6.22, 12.41], [0.0, 12.44, 12.57], [0.01, 12.44, 15.58], [-6.21, 6.23, 15.24], [6.22, 6.23, 6.75], [4.15, 4.15, 6.5], [4.15, 4.15, 9.55], [6.22, 6.23, 9.56], [-2.07, 14.52, 12.5], [-4.14, 12.44, 12.52], [4.15, 4.18, 15.46], [-2.04, 14.49, 15.52], [-2.08, 2.08, 6.75], [4.15, 8.3, 6.5], [4.15, 8.3, 9.55], [-2.08, 2.08, 9.56], [-2.07, 2.07, 12.49], [4.15, 8.3, 12.51], [4.15, 8.3, 15.36], [-2.04, 2.1, 15.5], [-1.31, 2.79, 29.16], [1.46, 2.79, 29.5], [1.46, 2.78, 26.73], [-1.31, 2.78, 26.6], [-1.3, 2.79, 23.96], [1.46, 2.79, 23.96], [1.45, 2.79, 21.17], [-1.31, 2.78, 21.25], [-1.36, 2.74, 18.59], [1.42, 2.81, 18.45], [1.46, 5.55, 29.16], [4.22, 5.55, 29.5], [4.22, 5.55, 26.73], [1.46, 5.55, 26.6], [1.46, 5.56, 23.96], [4.23, 5.56, 23.96], [4.22, 5.55, 21.17], [1.46, 5.55, 21.25], [1.49, 5.59, 18.57], [4.21, 5.52, 18.44], [4.22, 8.32, 29.16], [6.99, 8.32, 29.5], [6.99, 8.31, 26.73], [4.22, 8.31, 26.6], [4.23, 8.32, 23.96], [6.99, 8.32, 23.96], [6.99, 8.31, 21.17], [4.22, 8.32, 21.35], [4.22, 8.3, 18.83], [7.0, 8.31, 18.44], [-6.84, 8.32, 29.16], [-4.07, 8.32, 29.5], [-4.07, 8.31, 26.73], [-6.84, 8.31, 26.6], [-6.83, 8.32, 23.96], [-4.07, 8.32, 23.96], [-4.07, 8.31, 21.2], [-6.84, 8.31, 21.32], [-6.81, 8.31, 18.76], [-4.07, 8.31, 18.48], [-4.07, 11.08, 29.16], [-1.31, 11.08, 29.5], [-1.31, 11.08, 26.73], [-4.07, 11.08, 26.6], [-4.07, 11.09, 23.96], [-1.3, 11.09, 23.96], [-1.3, 11.08, 21.17], [-4.07, 11.08, 21.33], [-4.08, 11.05, 18.77], [-1.28, 11.1, 18.46], [-1.31, 13.85, 29.16], [1.46, 13.85, 29.5], [1.46, 13.84, 26.73], [-1.31, 13.84, 26.6], [-1.3, 13.85, 23.96], [1.46, 13.85, 23.96], [1.46, 13.83, 21.17], [-1.31, 13.85, 21.25], [-1.37, 13.89, 18.57], [1.42, 13.8, 18.46], [-4.07, 5.55, 29.16], [-1.31, 5.55, 29.5], [-1.31, 5.55, 26.73], [-4.07, 5.55, 26.6], [-4.07, 5.56, 23.96], [-1.3, 5.56, 23.96], [-1.3, 5.54, 21.17], [-4.07, 5.55, 21.33], [-4.08, 5.57, 18.76], [-1.28, 5.51, 18.45], [-1.31, 8.32, 29.16], [1.46, 8.32, 29.5], [1.46, 8.31, 26.73], [-1.31, 8.31, 26.6], [-1.3, 8.32, 23.96], [1.46, 8.32, 23.96], [1.45, 8.3, 21.17], [-1.31, 8.31, 21.33], [-1.33, 8.3, 18.77], [1.44, 8.31, 18.43], [1.46, 11.08, 29.16], [4.22, 11.08, 29.5], [4.22, 11.08, 26.73], [1.46, 11.08, 26.6], [1.46, 11.09, 23.96], [4.23, 11.09, 23.96], [4.22, 11.09, 21.17], [1.46, 11.07, 21.25], [1.5, 11.02, 18.57], [4.21, 11.09, 18.44]], "relaxed_positions_A": [[-2.08, 6.23, 6.75], [-4.15, 4.15, 6.5], [-4.15, 4.15, 9.55], [-2.08, 6.23, 9.56], [-2.08, 6.23, 12.4], [-4.15, 4.16, 12.52], [4.15, 12.4, 15.45], [-2.07, 6.22, 15.25], [-2.08, 10.38, 6.75], [-4.15, 8.3, 6.5], [-4.15, 8.3, 9.55], [-2.08, 10.37, 9.56], [-2.08, 10.37, 12.4], [-4.15, 8.3, 12.52], [-4.14, 8.3, 15.47], [-2.06, 10.38, 15.25], [2.07, 2.08, 6.75], [-0.0, 0.01, 6.5], [0.0, 0.0, 9.55], [2.07, 2.08, 9.56], [-6.22, 10.37, 12.4], [0.01, 0.0, 12.52], [8.25, 8.3, 15.45], [-6.23, 10.38, 15.24], [2.07, 6.23, 6.75], [-0.0, 4.15, 6.5], [0.0, 4.15, 9.55], [2.07, 6.23, 9.56], [2.09, 6.24, 12.48], [0.0, 4.15, 12.57], [0.0, 4.15, 15.51], [2.04, 6.19, 15.53], [2.07, 10.38, 6.75], [-0.0, 8.3, 6.5], [0.0, 8.3, 9.55], [2.07, 10.37, 9.56], [2.09, 10.36, 12.48], [-0.01, 8.3, 12.51], [0.05, 8.3, 15.44], [2.05, 10.41, 15.53], [-6.22, 6.23, 6.75], [-0.0, 12.45, 6.5], [0.0, 12.45, 9.55], [-6.22, 6.23, 9.56], [-6.22, 6.23, 12.4], [0.0, 12.45, 12.57], [0.0, 12.45, 15.51], [-6.22, 6.22, 15.24], [6.22, 6.23, 6.75], [4.15, 4.15, 6.5], [4.15, 4.15, 9.55], [6.22, 6.23, 9.56], [-2.08, 14.53, 12.47], [-4.15, 12.43, 12.52], [4.15, 4.2, 15.45], [-2.05, 14.5, 15.5], [-2.08, 2.08, 6.75], [4.15, 8.3, 6.5], [4.15, 8.3, 9.55], [-2.08, 2.08, 9.56], [-2.08, 2.07, 12.46], [4.16, 8.3, 12.48], [4.12, 8.29, 15.32], [-2.05, 2.1, 15.49], [-1.32, 2.78, 29.2], [1.45, 2.78, 29.54], [1.45, 2.77, 26.77], [-1.32, 2.77, 26.64], [-1.31, 2.78, 24.0], [1.45, 2.78, 24.0], [1.44, 2.79, 21.2], [-1.31, 2.78, 21.31], [-1.38, 2.71, 18.66], [1.42, 2.81, 18.46], [1.45, 5.54, 29.2], [4.21, 5.54, 29.54], [4.22, 5.54, 26.77], [1.45, 5.54, 26.64], [1.45, 5.55, 24.0], [4.22, 5.55, 24.0], [4.22, 5.55, 21.21], [1.45, 5.54, 21.29], [1.52, 5.61, 18.62], [4.22, 5.52, 18.45], [4.21, 8.31, 29.2], [6.98, 8.31, 29.54], [6.98, 8.3, 26.77], [4.22, 8.3, 26.64], [4.22, 8.31, 24.0], [6.98, 8.31, 24.0], [6.98, 8.31, 21.21], [4.22, 8.31, 21.38], [4.23, 8.31, 18.87], [7.01, 8.31, 18.45], [-6.85, 8.31, 29.2], [-4.08, 8.31, 29.54], [-4.08, 8.3, 26.77], [-6.85, 8.3, 26.64], [-6.84, 8.31, 24.0], [-4.08, 8.31, 24.0], [-4.08, 8.31, 21.21], [-6.85, 8.31, 21.35], [-6.81, 8.31, 18.78], [-4.08, 8.31, 18.49], [-4.08, 11.07, 29.2], [-1.32, 11.07, 29.54], [-1.31, 11.07, 26.77], [-4.08, 11.07, 26.64], [-4.08, 11.08, 24.0], [-1.31, 11.08, 24.0], [-1.3, 11.08, 21.2], [-4.08, 11.08, 21.36], [-4.08, 11.04, 18.79], [-1.28, 11.11, 18.46], [-1.32, 13.84, 29.2], [1.45, 13.84, 29.54], [1.45, 13.83, 26.77], [-1.32, 13.83, 26.64], [-1.31, 13.84, 24.0], [1.45, 13.84, 24.0], [1.44, 13.83, 21.19], [-1.31, 13.84, 21.31], [-1.38, 13.91, 18.65], [1.42, 13.8, 18.46], [-4.08, 5.54, 29.2], [-1.32, 5.54, 29.54], [-1.31, 5.54, 26.77], [-4.08, 5.54, 26.64], [-4.08, 5.55, 24.0], [-1.31, 5.55, 24.0], [-1.3, 5.54, 21.2], [-4.08, 5.54, 21.36], [-4.08, 5.58, 18.79], [-1.28, 5.51, 18.46], [-1.32, 8.31, 29.2], [1.45, 8.31, 29.54], [1.45, 8.3, 26.77], [-1.32, 8.3, 26.64], [-1.31, 8.31, 24.0], [1.45, 8.31, 24.0], [1.46, 8.31, 21.2], [-1.31, 8.31, 21.36], [-1.35, 8.31, 18.79], [1.43, 8.31, 18.44], [1.45, 11.07, 29.2], [4.21, 11.07, 29.54], [4.22, 11.07, 26.77], [1.45, 11.07, 26.64], [1.45, 11.08, 24.0], [4.22, 11.08, 24.0], [4.22, 11.07, 21.21], [1.45, 11.07, 21.3], [1.52, 11.0, 18.62], [4.22, 11.1, 18.45]], "largest_force_eV_per_A": 0.023}, "run_times": ["structure search with the learned potential PET-MAD and D3 (154 atoms): 91 s on 16 vCPUs (Intel Xeon).", "r²SCAN+rVV10 relaxation of a slab in our DFT code, 3 runs (64 to 154 atoms): 81 to 449 s each on 16 vCPUs (AMD EPYC).", "r²SCAN+rVV10 single point of a slab in our DFT code (154 atoms): 358 s on 60 vCPUs (Intel Xeon).", "r²SCAN+rVV10 single point of a slab in our DFT code, 2 runs (64 to 90 atoms): 118 to 180 s each on 16 vCPUs (AMD EPYC)."]}